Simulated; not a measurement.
{"formula": "CaCu2F9", "space_group": "P321", "property": "electronic permittivity and Born charges", "method": {"name": "HSE06 perturbation theory, with the ions held, on the structure from r²SCAN, in its magnetic order and averaged over that order's domains", "program": "dft", "known_error": "In our tests of HSE06 on 15 magnetic insulators, beside four in which it gave no value or didn't finish, the electronic permittivity was typically 6% from the measured one, and no crystal's mean error was much over 10%, except in two compounds of Eu, whose values were 20 and 51% too high."}, "notes": ["The indices and the reflectance, at normal incidence, hold well below the gap and above the vibrations, and the polarisability is by Clausius and Mossotti's relation. A single permittivity is a mean over directions, and the single index and the reflectance follow from the mean electronic permittivity. The principal indices are listed lowest first, and the birefringence is their spread.", "Tensors have x along a and y in the plane of a and b, and a Born tensor is that of the atom at its site's listed position, with a row for each direction of the field. An element's sites are numbered in the structure's order.", "The structure's stability wasn't tested in HSE06.", "The remaining notes are on the crystal's structure and ground state.", "r²SCAN can choose the wrong magnetic order, or give one to a crystal that really has none."], "caution": "Some of these results are doubtful; see the notes after them.", "values": {"electronic_permittivity": 14.1, "refractive_index": 3.75, "principal_refractive_indices": [3.423, 3.902, 3.902], "birefringence": 0.479, "reflectance_below_the_gap": 0.335, "electronic_polarisability_Å3_per_formula_unit": 29.1, "electronic_permittivity_tensor": [[15.2, 0, 0], [0, 15.2, 0], [0, 0, 11.7]], "born_charges_e": [{"site": "Ca", "mean": 7.05, "tensor": [[3.93, 0, 0], [0, 3.93, 0], [0, 0, 13.27]]}, {"site": "Cu", "mean": -1.62, "tensor": [[0.15, -1.67, 0], [1.67, 0.15, 0], [0, 0, -5.16]]}, {"site": "F1", "mean": 2.96, "tensor": [[-0.34, 0, 0], [0, 2.11, 2.03], [0, 8.46, 7.12]]}, {"site": "F2", "mean": -2.12, "tensor": [[0.39, 2.0, 1.67], [-0.92, -2.69, -2.14], [-0.8, -4.12, -4.05]]}]}, "structure": {"cell": {"a": 4.911, "c": 7.19}, "sites": [["Ca", "1a", 0, 0, 0], ["Cu", "2d", "1/3", "2/3", 0.3521], ["F", "3f", 0.6365, 0, 0.5], ["F", "6g", 0.0352, 0.365, 0.2032]], "relaxed_in": "r²SCAN", "starting_structure": "a calculated one, made by putting other elements into a structure from the Materials Project or the Crystallography Open Database and relaxing it with the learned potential PET-OMat"}, "ground_state": {"method": "r²SCAN", "program": "dft", "energy_above_hull_meV_per_atom": 77, "magnetic_order": "antiferromagnetic"}, "notes_on_the_results": {"notes": ["Where the gap without exact exchange is narrow or closed, as it is here, HSE06's electronic permittivity can be far off.", "In HSE06, a Born charge on F is over +5 e in one direction, as in very few of our runs. So the electrons may be near an instability, and these values far off.", "The remaining notes are on the crystal's structure and ground state.", "In its magnetic order, a distortion strains the crystal by up to 2.0% and shifts atoms by up to 0.06 Å, which is averaged out in the structure that is given.", "Without a U, the gap in r²SCAN of a compound with moments on an open d shell can be several times too narrow."]}, "run_times": {"this_property": ["HSE06 single point (24 atoms, 32 k-points, spin-polarised): 46 s on 16 vCPUs (AMD EPYC).", "HSE06 DFPT permittivity and Born charges with their ground state (24 atoms, 32 k-points, further k-points of its own for the field's response, spin-polarised): 26 min on 32 vCPUs (Intel Xeon).", "Together these used 14 vCPU-hours."]}}